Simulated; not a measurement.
{"formula": "SrZnF4", "space_group": "I4_1/a", "property": "point defect", "of": {"defect": "Zn on Sr's site"}, "method": {"name": "DD-RSH-CAM supercell at one k-point, with the atoms held where r²SCAN left them after a search in PBEsol, and corrected for its size", "program": "VASP 6.6.1, with our DFT code for the band gap and the permittivities, and pydefect 0.10.1 for the correction"}, "notes": ["Charges from +2 to −2 were calculated, in a supercell of 60 atoms whose images lie 10.4 Å apart. There, at one mean-value k-point, away from Γ, VASP relaxed 19 defect structures with PBEsol, and then, with r²SCAN, the best at each charge that the defect held. A relaxation stops, often at its first step in the second functional, once it is predicted to gain under 4 meV more in the first or 8 meV in the second, and that gain is counted. One that runs out of steps may have up to 50 meV left. The size correction (after Kumagai and Oba) uses a static permittivity of 8.0 to 11.6 by axis.", "An electron that might trap itself beside it wasn't sought. This Zn has no valence electron left to give once the defect's charge is 0, so at +2 the further holes are on the host's atoms. Only the nearest neighbours are listed, so longer bonds may be left out.", "In our tests on seven alkali halides, DD-RSH-CAM's gap was within 0.45 eV of the measured one in five, and 0.8 and 1.3 eV too wide in the two fluorides. So this gap may be too wide, and levels may lie nearer one edge or both than is given.", "The remaining notes are on the crystal's structure and ground state.", "The gap of a halide in r²SCAN is typically 25 to 35% too narrow, by our tests."], "caution": "Some of these results are doubtful; see the notes after them.", "structure": {"origin_choice": 2, "cell": {"a": 5.445, "c": 11.635}, "sites": [["Sr", "4a", 0, 0.25, 0.125], ["Zn", "4b", 0, 0.25, 0.625], ["F", "16f", 0.1638, -0.0036, 0.7103]], "relaxed_in": "r²SCAN", "starting_structure": "a measured one from the Crystallography Open Database"}, "values": {"host_band_gap_eV": 11.85, "stable_charges": null, "transition_levels": [{"charges": "+2/+1", "above_valence_band_eV": null, "below_conduction_band_eV": null}, {"charges": "+1/0", "above_valence_band_eV": null, "below_conduction_band_eV": null}, {"charges": "0/-2", "above_valence_band_eV": null, "below_conduction_band_eV": null}]}, "ground_state": {"method": "r²SCAN", "program": "our DFT code", "energy_above_hull_meV_per_atom": 17, "magnetic_order": "none"}, "notes_on_the_results": {"notes": ["VASP then ran DD-RSH-CAM on five of the defect's structures and on the perfect cell, with the atoms held. Those are the states that were stable in r²SCAN or might become so, and the hybrid hasn't tested any other charge. The valence-band top is the perfect cell's highest level, moved by r²SCAN's step from its k-point to the true top, and the gap of 11.9 eV is DD-RSH-CAM's by our DFT code. DD-RSH-CAM's share of exact exchange falls from 100% at short range to 45% at long range, which is the inverse of the crystal's electronic permittivity, and is half way between at 0.3 Å.", "The study in r²SCAN has these doubts. At a charge of +1, but for the move of the valence-band top to HSE06's, holes are bound hardly more deeply than in the perfect crystal, if at all, and may lie on the host. So that charge isn't counted. At a charge of −2, but for the move of the conduction-band bottom to HSE06's, electrons are bound hardly more deeply than in the perfect crystal, if at all, and may lie on the host. So that charge isn't counted. Whether a charge more positive than 0 is stable isn't known, since that turns on an energy that this method can't give. Whether a charge more negative than 0 is stable isn't known, since that turns on an energy that this method can't give. The hybrid ran only on its structures, so a level beside a charge of +1 and −2 isn't settled here either.", "As the Fermi level rises through the gap, the defect's charge seems to go from +2 to +1, then 0, then −2. (+2/+1) isn't settled, and came out 3.39 eV above the valence-band top and 8.46 eV below the conduction-band bottom. (+1/0) isn't settled, and came out 3.80 eV above the valence-band top and 8.06 eV below the conduction-band bottom. (0/−2) isn't settled, and came out 9.73 eV above the valence-band top and 2.13 eV below the conduction-band bottom. It takes more than one electron at once (negative U), and there the charge −1 lies 0.32 eV higher.", "Counting from the valence-band top, the study from r²SCAN's energies, in HSE06's gap of 7.6 eV, has (+2/+1) at 0.19 eV; (+1/0) at 0.93 eV; (0/−2) at 6.39 eV. That puts (+2/+1) 7.42 eV, (+1/0) 6.68 eV and (0/−2) 1.21 eV below HSE06's conduction-band bottom. Not all of that study's levels are settled.", "At a charge of 0, it has 8 F at 2.16 to 2.38 Å, where Sr had 8 F at 2.48 to 2.50 Å. At a charge of +1, with one unpaired electron and 98% of the atoms' spin on two F, it has 6 F at 1.99 to 2.12 Å, where Sr had 8 F at 2.48 to 2.50 Å (of which 2 F are now 3.12 to 3.22 Å away), and lies 0.5 Å off the site, and one F atom has moved 1.2 Å towards the defect's site. At a charge of +2, it has 5 F at 1.99 to 2.08 Å, where Sr had 8 F at 2.48 to 2.50 Å (of which 3 F are now 2.82 to 2.88 Å away), and lies 0.7 Å off the site, and one F atom has moved 1.1 Å off its site, and two F have formed a bond of 1.42 Å. At a charge of −2, it has 8 F at 2.80 to 2.90 Å, where Sr had 8 F at 2.48 to 2.50 Å.", "At a charge of +2, DD-RSH-CAM leaves a force of 3.1 eV/Å, net of any in the perfect cell, on an atom, so that state might gain up to some tenths of an eV by relaxing.", "Another form of this crystal is 2 meV per atom lower, so this one may be unstable to a distortion that this supercell can't hold."], "on_the_method": {"known_error": "This sort of defect wasn't checked systematically, but donors' levels deeper than 0.1 eV were 0.4 eV from measured ones on average, and anion vacancies' 0.2 eV."}}, "run_times": {"this_property": ["Our DFT code, r²SCAN DFPT permittivity and Born charges with their ground state (12 atoms, 75 k-points, further k-points of its own for the field's response): 8 s on 16 vCPUs (AMD EPYC).", "Our DFT code, RPA@r²SCAN dielectric matrix at one q-point with its ground state (12 atoms, 4 k-points, 720 empty bands, 150 eV screening cutoff): 15 s on 16 vCPUs (AMD EPYC).", "Our DFT code, DD-RSH-CAM single point (12 atoms, 32 k-points): 23 s on 16 vCPUs (AMD EPYC).", "Our DFT code, DD-RSH-CAM's screened stand-in single point with band energies (12 atoms, 32 k-points, bands at 1 k-point): 32 s on 16 vCPUs (AMD EPYC).", "Our DFT code, r²SCAN single point (12 atoms, 75 k-points): 8 s on 4 vCPUs (AMD EPYC).", "Our DFT code, HSE06 single point with band energies (12 atoms, 32 k-points, bands at 1 k-point): 25 s on 16 vCPUs (AMD EPYC).", "Our DFT code, r²SCAN single point with band energies (12 atoms, 128 k-points, bands at 4 k-points): 9 s on 4 vCPUs (AMD EPYC).", "Our DFT code, r²SCAN DFPT Γ-point phonons, permittivity and Born charges with their ground state (12 atoms, 75 k-points, further k-points of its own for the field's response): 16 s on 16 vCPUs (AMD EPYC).", "pydefect, finite-size charge corrections, 23 runs: 2 to 4 s each on 4 vCPUs (AMD EPYC), summing to 57 s.", "Its runs, timed or not, include those on the perfect crystal, and the semilocal search for the defect's structures."]}}